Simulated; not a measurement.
{"formula": "CaO", "space_group": "Fm-3m", "property": "the elastic constants, and the bulk, shear and Young's moduli", "method": {"name": "small strains, starting from the crystal as relaxed in BEEF-vdW", "program": "VASP 6.6.1", "run_in": "BEEF-vdW", "as_run": ["VASP strained the relaxed crystal, in BEEF-vdW."], "in_general": "The cell is strained slightly along each independent direction, its atoms are relaxed, and the elastic constants are read from the stresses, in the ground state's own method and magnetic order. The moduli are Hill's means for a dense polycrystal at 0 K. They say how a perfect crystal gives at first, and nothing of when it yields or breaks. Our DFT code, VASP or ABINIT gives the forces and stresses, and our own scripts fit the constants to them. Outside our DFT code they also relax the atoms, and they correct VASP's stress for its cutoff."}, "notes": ["VASP strained the relaxed crystal, in BEEF-vdW."], "structure": {"cell": {"a": 4.853}, "sites": [["Ca", "4a", 0, 0, 0], ["O", "4b", 0.5, 0.5, 0.5]], "relaxed_in": "BEEF-vdW", "starting_structure": "a measured one from the Crystallography Open Database"}, "values": {"bulk_modulus_in_GPa": 101, "shear_modulus_in_GPa": 73, "Young's_modulus_in_GPa": 177}, "notes_on_the_results": {"notes": ["Elastic constants in GPa (atoms relaxed under strains of about 1%): C₁₁ = 193, C₁₂ = 54.6, C₄₄ = 76.2.", "A polycrystal, by Hill's mean: bulk modulus 101 GPa, shear modulus 73.2 GPa, Young's modulus 177 GPa, Poisson's ratio 0.21."]}, "run_times": {"this_calculation": ["The learned potential PET-OMat, finite-difference Hessian to precondition DFT's relaxation, 2 runs (2 atoms): 1 s each on 4 vCPUs (AMD EPYC).", "VASP, BEEF-vdW relaxation in a fixed cell for the elastic constants, 2 runs (2 atoms, 9×9×9 k-mesh, 1 step): 17 s each on 16 vCPUs (AMD EPYC).", "Together these used 9.2 vCPU-minutes."]}}